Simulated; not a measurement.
{"formula": "LiTeO2Cl", "space_group": "P2_1/m", "property": "relaxed structure and formation energy", "method": {"name": "r²SCAN+rVV10", "program": "our DFT code", "known_error": "On layered crystals in our tests, it missed measured formation enthalpies by 0.08 eV per atom and volumes by 1.9% on average. Its competing phases and elements may have used any of our builds. Put on one zero, their energies agreed within 0.13 meV per atom in nine of ten, but about one magnetic run in fifty ended in another state."}, "notes": ["A learned potential took the relaxation's first steps, and DFT finished it. No distortion of lower symmetry was looked for, except any that an order of spins or orbitals brings, so the crystal may be unstable against one.", "The values with spin–orbit coupling rest on a further run, with no atom moved. All the others leave it out. In our tests on six compounds, our DFT code and VASP differed by 0.01 eV per atom on average in the coupling's effect on the formation energy.", "The hull is built from a list of measured and predicted phases of these elements, in the same method. Most of those were relaxed by a learned potential and then loosely by DFT, which in a few left the potential's cell as it was.", "A label such as O1 counts that element's sites, in the structure's order.", "The formation energy is relative to bcc Li, trigonal Te, Cl₂ molecules and O₂ molecules.", "Our list of phases has no other structure of this formula, so none was compared.", "The gap in r²SCAN+rVV10 is typically 20 to 30% too narrow, by our tests."], "structure": {"cell": {"a": 6.677, "b": 4.04, "c": 6.852, "beta": 113.24}, "sites": [["Li", "2e", 0.0629, 0.25, 0.3911], ["Te", "2e", 0.5674, 0.25, 0.3335], ["Cl", "2e", 0.7681, 0.25, 0.0515], ["O", "2e", 0.4281, 0.25, 0.5597], ["O", "2e", 0.8517, 0.25, 0.5278]], "relaxed_in": "r²SCAN+rVV10", "before_relaxation": {"source": "a calculated one from the Alexandria database", "space_group": "P2_1/m", "cell": {"a": 6.888, "b": 4.094, "c": 7.03, "beta": 113.4}, "sites": [["Li", "2e", 0.0595, 0.25, 0.3882], ["Te", "2e", 0.5715, 0.25, 0.3382], ["Cl", "2e", 0.7576, 0.25, 0.0584], ["O", "2e", 0.4272, 0.25, 0.558], ["O", "2e", 0.8518, 0.25, 0.5296]]}}, "values": {"formation_energy_eV_per_atom": -1.441, "energy_above_hull_meV_per_atom": 82, "cohesive_energy_eV_per_atom": 3.67, "band_gap_eV": 3.19, "gap_is_direct": false, "least_direct_gap_eV": 3.47, "density_g_per_cm3": 3.95, "volume_Å3_per_atom": 16.98, "magnetic_order": "none", "formation_energy_with_spin_orbit_eV_per_atom": -1.43, "band_gap_with_spin_orbit_eV": 3.13, "least_direct_gap_with_spin_orbit_eV": 3.42, "dimensions_of_bonding": 2, "is_polar": false, "nearest_neighbours_Å": {"Te–O": 1.84, "Li–O": 1.98, "Li–Cl": 2.38}, "neighbours": {"Li": "4 O (1 at 1.98, 2 at 2.11 and 1 at 2.25 Å) and 1 Cl at 2.38 Å", "Te": "4 O (1 at 1.84, 1 at 2.10 and 2 at 2.14 Å) and 1 Cl at 2.75 Å", "Cl": "1 Li at 2.38 Å and 1 Te at 2.75 Å", "O1": "3 Te (1 at 2.10 and 2 at 2.14 Å) and 1 Li at 2.25 Å", "O2": "1 Te at 1.84 Å and 3 Li (1 at 1.98 and 2 at 2.11 Å)"}, "shortest_distances_of_other_pairs_Å": {"Li–Li": 2.83}, "lowest_mixture_of_other_formulas": [{"formula": "TeO2", "space_group": "P4_32_12", "share_of_atoms": 0.6, "formation_energy_eV_per_atom": -1.121, "structure_is_from": "the Materials Project"}, {"formula": "LiCl", "space_group": "Fm-3m", "share_of_atoms": 0.4, "formation_energy_eV_per_atom": -2.126, "structure_is_from": "the Materials Project"}], "energy_above_that_mixture_meV_per_atom": 82}, "notes_on_the_results": {"notes": ["Through its 1 Cl and 4 O, Li shares edges with 2 Li and 3 Te, and corners with 2 Li (Li–O–Li 146°) and 1 Te. Through its 1 Cl and 4 O, Te shares edges with 3 Li and 2 Te, and corners with 1 Li and 2 Te (Te–O–Te 141°).", "The strongest bonds, judged by their lengths, form layers, and the shortest contact between those is Cl–O at 3.24 Å.", "No moments survive from a start with parallel spins.", "The band gap is indirect, from Γ to a point near k = (0.56, 0.36, −0.25). The least direct gap lies at a point near k = (0.26, 0, 0). Here k is in the reciprocal axes of the conventional cell."]}, "run_times": {"relaxation_and_ground_state": ["The learned potential PET-MAD, first guess at the structure, which DFT may not use (10 atoms): 7 s on 4 vCPUs (AMD EPYC).", "Our DFT code, r²SCAN+rVV10 single point, 2 runs (10 atoms): 7 s (36 k-points) and 13 s (54 k-points, spin-polarised) on 4 vCPUs (Intel Xeon).", "Our DFT code, r²SCAN+rVV10 relaxation, 2 runs (10 atoms): 10 s (54 k-points, 10 steps) and 13 s (224 k-points, 2 steps) on 16 vCPUs (Intel Xeon).", "Our DFT code, r²SCAN+rVV10 single point with band energies (10 atoms, 54 k-points, bands at 121 k-points): 7 s on 16 vCPUs (Intel Xeon).", "Our DFT code, r²SCAN+rVV10 single point with band energies, 2 runs (10 atoms, 54 k-points): 9 s (bands at 26 k-points) and 14 s (bands at 51 k-points) on 4 vCPUs (Intel Xeon).", "Our DFT code, r²SCAN+rVV10+SOC single point with band energies (10 atoms, 36 k-points, bands at 16 k-points): 4 s on 16 vCPUs (Intel Xeon).", "Together these used 12 vCPU-minutes."]}}